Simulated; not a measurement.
{"formula": "SrCoHf2N4", "space_group": "Cmcm", "property": "altermagnetism and spin splitting", "method": {"name": "r²SCAN", "program": "dft", "known_error": "Its classing of a given order agreed with a second analysis for all 137 antiferromagnets in our tests, so it is as sure as the calculated order and structure."}, "notes": ["The values leave out spin–orbit coupling.", "The remaining notes are on the crystal's structure and ground state.", "r²SCAN can choose the wrong magnetic order, or give one to a crystal that really has none."], "caution": "The crystal's structure or ground state is in some doubt; see the notes after the results.", "values": {"is_altermagnet": false, "largest_spin_moment_within_a_sphere_μB": 1.85}, "structure": {"cell": {"a": 3.269, "b": 11.086, "c": 11.231}, "sites": [["Sr", "4c", 0, 0.1021, 0.25], ["Co", "4c", 0, 0.8352, 0.25], ["Hf", "8f", 0, 0.3658, 0.0509], ["N", "4a", 0, 0, 0], ["N", "4c", 0, 0.4261, 0.25], ["N", "8f", 0, 0.2591, 0.6053]], "relaxed_in": "r²SCAN", "starting_structure": "a calculated one from the Alexandria database"}, "ground_state": {"method": "r²SCAN", "program": "dft", "energy_above_hull_meV_per_atom": 0, "magnetic_order": "antiferromagnetic"}, "notes_on_the_results": {"notes": ["In the calculated order, spins are opposed in all of the Co–Co pairs at 3.27 Å. The real crystal's pattern can be another.", "It isn't an altermagnet, since a translation takes one spin's atoms to the other's, which makes the two spins' bands the same at every k-point. None of the orders that were searched is one.", "The remaining notes are on the crystal's structure and ground state.", "In its magnetic order, a distortion strains the crystal by up to 0.2% and shifts atoms by up to 0.02 Å, which is averaged out in the structure that is given.", "Without a U, the gap in r²SCAN of a compound with moments on an open d shell can be several times too narrow."]}}